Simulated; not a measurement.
{"formula": "MgF2", "space_group": "P4_2/mnm", "property": "surface energy and band edges", "of": {"face": "(1 1 0)", "termination": "F, with Mg2F2 at 1.29 Å beneath it as cut"}, "method": {"name": "r²SCAN on a slab, with HSE06 for the band edges that are marked so", "program": "dft", "known_error": "In our tests on ten faces, ionisation energies were on average 0.4 eV off in HSE06 and 0.8 in r²SCAN, and up to 1.1 and 1.7 too low (MgO), and seven faces' affinities 0.3 and 0.4 eV off on average, and up to 0.9 and 1.2; the surface energy is untested."}, "notes": ["The band edges are the crystal's own, and leave out the face's states in the gap.", "The cut breaks 10.0 Mg–F (1.98 Å) bonds per nm², for the two new faces together.", "The slab is bare and stoichiometric. A learned potential (PET-OMat) chose its cut and starting positions, from which r²SCAN relaxed it, with its middle held. A reconstruction may have been missed.", "The remaining notes are on the crystal's structure and ground state.", "The gap of a halide in r²SCAN is typically 25 to 35% too narrow, by our tests."], "caution": "Some of these results are doubtful; see the notes after them.", "structure": {"cell": {"a": 4.622, "c": 3.047}, "sites": [["Mg", "2a", 0, 0, 0], ["F", "4f", 0.3029, 0.3029, 0]], "relaxed_in": "r²SCAN", "starting_structure": "a measured one from the Crystallography Open Database", "slab": {"atoms": 42, "thickness_A": 22.9, "surface_cell": {"a": 3.05, "b": 6.54, "gamma": 90.0}}}, "values": {"surface_energy_J_per_m2": 0.78, "ionisation_energy_eV": 10.28, "electron_affinity_eV": 2.21, "ionisation_energy_hse06_eV": 11.42, "electron_affinity_hse06_eV": 1.94, "gap_at_face_eV": 6.97, "filled_surface_states_above_valence_top_eV": 0.98, "empty_surface_states_below_conduction_bottom_eV": 0.12, "tensile_surface_stress_averaged_over_directions_N_per_m": 0.5, "outer_atoms_move_out_from_slab_middle_A": {"F": 0.02}}, "ground_state": {"method": "r²SCAN", "program": "dft", "energy_above_hull_meV_per_atom": 0, "magnetic_order": "none"}, "notes_on_the_results": {"notes": ["The gap is wider than any in our tests, so the band edges may be off by more than in those."]}, "run_times": {"this_property": ["The learned potential PET-OMat, screening and relaxations of candidate slabs, 3 runs (at most 128 atoms): from 21 s (1 face) to 2.7 min (13 faces) on 16 vCPUs, summing to 3.7 min.", "r²SCAN relaxation in a fixed cell, 5 runs (cell with vacuum): from 12 s (30 atoms, 12 k-points, 3 steps) to 41 s (42 atoms, 18 k-points, 4 steps) on 16 vCPUs, summing to 2.3 min.", "r²SCAN relaxation in a fixed cell (18 atoms, 24 k-points, cell with vacuum, 4 steps): 63 s on 4 vCPUs (Intel Xeon).", "r²SCAN single point, 10 runs: from 3 s (6 atoms, 224 k-points) to 41 s (30 atoms, 35 k-points, cell with vacuum) on 4 vCPUs (Intel Xeon), summing to 3.2 min.", "r²SCAN single point, 2 runs (42 atoms, cell with vacuum): 21 s (28 k-points) and 21 s (20 k-points) on 16 vCPUs.", "r²SCAN single point with band energies, 3 runs (cell with vacuum): from 18 s (30 atoms, 35 k-points, bands at 37 k-points) to 45 s (42 atoms, 20 k-points, bands at 28 k-points) on 16 vCPUs (AMD EPYC), summing to 83 s.", "r²SCAN single point with band energies, 2 runs (6 atoms, bands at 1 k-point): 2 s (108 k-points) and 2 s (175 k-points) on 4 vCPUs (Intel Xeon).", "HSE06 single point with band energies (6 atoms, 108 k-points, bands at 2 k-points): 7 s on 16 vCPUs (Intel Xeon).", "HSE06 single point, 3 runs (cell with vacuum): from 47 s (18 atoms, 12 k-points) to 2.9 min (30 atoms, 9 k-points) on 16 vCPUs, summing to 5.4 min.", "Together these used 3.9 vCPU-hours.", "These runs were for 3 cuts of its faces together."]}}